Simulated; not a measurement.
{"formula": "BaMnP2Se8", "space_group": "P-3", "property": "orbital make-up of the electronic states", "method": {"name": "r²SCAN+rVV10, with Löwdin's projections of the states", "program": "our DFT code", "known_error": "In our tests on 61 crystals, our DFT code and VASP agreed within 0.05 eV on a centre and 1 point on a share nine times in ten, but another choice of orbitals often changes a share by 10 to 60% of itself, and typically moves a centre by 0.1 eV, or by 0.3 for an early metal's d and 0.7 for a metal's p."}, "notes": ["Our DFT code projects the states on free atoms' orbitals, made orthogonal by Löwdin's method, and our own script averages over energy, so counts and shares are approximate.", "A shell's centre is the mean energy of the middle 80% of its filled states, over all its element's atoms, and its marks are the means around their 10% and 90% points. Its count includes its share of the bonds, so a formally empty shell has one too.", "Energies are from the Fermi level, and states are counted down to −12 eV, or −17 for Ba 5p, P 3p and Se 4p. A shell may have gaps between its marks, so its centre is a mean and needn't be a level. Weight in a distant band can pull a mark far out, and the centre too.", "Densities of states are of both spins, and are converged to about 5%, except beside narrow peaks and in dips. Those at the Fermi level are averaged over about 0.1 eV, so beside a steep edge they take in its tail.", "The rest of the states lies in shells that aren't named, such as most elements' outer s, or in no orbital, as between the atoms. Most metals' empty p shells aren't projected on, so their neighbours' counts and shares take in part of that weight.", "The empty d shell of Ba is projected on for the shares, and not for the counts.", "The d shell of Ba is wide enough to take in part of the neighbours' states, so its weight at the Fermi level can be too high.", "These states are calculated without spin–orbit coupling, which would split Ba 5p and Se 4p.", "The remaining notes are on the crystal's structure and ground state.", "r²SCAN+rVV10 can give a metal moments that are too large, or that the real one lacks, and can choose the wrong order."], "caution": "The crystal's structure or ground state is in some doubt; see the notes after the results.", "structure": {"cell": {"a": 6.172, "c": 8.914}, "sites": [["Ba", "1a", 0, 0, 0], ["Mn", "1b", 0, 0, 0.5], ["P", "2d", "1/3", "2/3", 0.2666], ["Se", "2d", "1/3", "2/3", 0.0244], ["Se", "6g", 0.0184, 0.3299, 0.6697]], "relaxed_in": "r²SCAN+rVV10", "starting_structure": "a calculated one from the Alexandria database"}, "values": {"filled_shells": {"Ba 5p": {"electrons_per_atom": 6.0, "centre_eV": -12.65, "lower_mark_eV": -13.2, "upper_mark_eV": -12.4}, "Mn 3d": {"electrons_per_atom": 5.4, "centre_eV": -3.44, "lower_mark_eV": -4.8, "upper_mark_eV": -1.6}, "P 3p": {"electrons_per_atom": 3.0, "centre_eV": null, "lower_mark_eV": null, "upper_mark_eV": -3.1}, "Se 4p": {"electrons_per_atom": 4.5, "centre_eV": -2.67, "lower_mark_eV": -6.2, "upper_mark_eV": -0.6}}, "states_at_the_fermi_level_per_eV_per_atom": 0.082, "mean_states_per_eV_per_atom_in_ranges_from_the_fermi_level": {"−1.5 to 0 eV": 0.68, "−0.3 to 0 eV": 0.27, "0 to 0.3 eV": 0.2, "0 to 1.5 eV": 0.23}, "shares_at_the_fermi_level_percent": {"Se 4p": 77, "Mn 3d": 14, "Ba 5d": 2, "P 3p": 2, "the rest": 5}, "states_at_the_fermi_level_per_eV_per_atom_of_its_element": {"Ba 5d": 0.024, "Mn 3d": 0.13, "P 3p": 0.01, "Se 4p": 0.095}}, "ground_state": {"method": "r²SCAN+rVV10", "program": "our DFT code", "energy_above_hull_meV_per_atom": 104, "magnetic_order": "ferromagnetic", "kind_of_order_is_decided_in_this_method": false}, "notes_on_the_results": {"notes": ["Part of P 3p lies far down, among the s bands, which pull its lower mark down to −13.4 eV, and can pull its centre too, which comes out at −6.74 eV, so neither is given as a value.", "Within 1.5 eV of the Fermi level the density of states, per eV and atom and averaged over about 0.1 eV, is highest (1.03) at −0.65 eV. It stays above half of that from −1.48 to −0.23 eV. Within 1.5 eV of the Fermi level it is lowest (0.058) at +1.40 eV.", "The remaining notes are on the crystal's structure and ground state.", "The magnetic order is undecided, since the lowest states are too close to rank with confidence.", "The ground state's bands, in r²SCAN+rVV10, touch or overlap only slightly, and that functional can close a real gap."]}, "run_times": {"this_property": ["Our DFT code, r²SCAN+rVV10 single point with density of states, 2 runs (12 atoms, 196 k-points, 1,152-point k-mesh for the density of states, spin-polarised): 67 to 81 s each on 16 vCPUs (AMD EPYC).", "Of these, the runs added for the analysis of the shells (methods run: r²SCAN+rVV10) used 22 vCPU-minutes.", "Of these, the runs added for the analysis of the Fermi level (methods run: r²SCAN+rVV10) used 18 vCPU-minutes.", "A calculation may also rest on runs that weren't added for it."]}}